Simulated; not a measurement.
{"series": "on α-cristobalite SiO₂(101) with 4.9 single silanols per nm²: MCl₄ binds at O–H and loses Cl as HCl, helped by one pyridine from the gas, which leaves bound to the hydrogen halide", "what_changes": "the central atom M", "about": "These values are gathered from the members' own records, and the series may have further members that aren't given here. A pair of members is compared in the methods that have both. The methods disagree on it if two put it in opposite orders, each by more than any stated margin, and it's otherwise too close to tell if one is within that margin. Signs are counted likewise. A percentage is null where the mean size is within the margin. Agreement between methods doesn't show that they're right.", "quantities": [{"quantity": "the barrier from the lowest earlier minimum on the surface to the saddle, in eV", "methods_and_checks": ["Plane-wave PAW DFT on slabs in VASP 6.6.1, with no zero-point terms. A learned potential proposed the structures, r²SCAN+rVV10 converged them, and any other method is a single point on those. This sort of step missed our check against measurements. Against 4 measured apparent activation energies, of silanes with silica's OH and of water with Al–CH₃, with zero-point terms added, r²SCAN+rVV10 was off by 0.27 eV on average (31% of their mean size), and too low in 2. On the same structures the error was 0.26 eV (30%) in HSE06-D3(BJ), 0.28 eV (33%) in rev-vdW-DF2, 0.48 eV (56%) in RPBE. Of 5 differences over 0.3 eV between those cases, r²SCAN+rVV10 had the right sign in 3, and was off by 0.45 eV (55%) on average. One reference was measured in supercritical CO₂, and one is our slope through two measured rates. No barrier of a metal precursor, or on a nitride, was checked. As a rough test of energies, one molecule's ligand exchanges in r²SCAN+rVV10 released this share of a whole cycle's measured heat, which includes the film's condensation: 72% for Al₂O₃. These checks, and any counts of repeated searches, are from calculations in our DFT code, another code. On our DFT code's structures for 81 cases, VASP's barriers and energies differed from that code's by a mean 0.016 eV in r²SCAN+rVV10 (1.4% of their mean size), by 0.009 eV or less in HSE06-D3(BJ) and RPBE (under 1%), and by 0.031 eV in rev-vdW-DF2 (3%). In the 38 quickest of 64 cases that were repeated whole, r²SCAN+rVV10's values differed by a median 0.013 eV (1%). But three of those searches ended with another path or site, and had values up to fourfold, or 1.5 eV, apart. RPBE has no dispersion term, so can put a state that dispersion binds, as it does a large adsorbed molecule, far too high. The methods' agreement is therefore also counted without it. A value “on a cluster” is a hybrid's on the slab, corrected to the named method on a cluster that is cut from it, and so isn't independent of that hybrid's."], "members": [{"member": "Ge", "r²SCAN+rVV10": 0.5, "HSE06-D3(BJ)": 0.51, "rev-vdW-DF2": 0.49, "RPBE": 0.67, "ωB97M-V on a cluster": 0.49}, {"member": "Si", "r²SCAN+rVV10": 0.66, "HSE06-D3(BJ)": 0.68, "rev-vdW-DF2": 0.64, "RPBE": 0.86, "ωB97M-V on a cluster": 0.64}], "agreement": {"margin": 0.03, "all methods but RPBE and ωB97M-V on a cluster": {"on_each_member's_sign": {"agree": 2, "disagree": 0}, "on_each_pair's_order": {"agree": 1, "disagree": 0}}, "all methods": {"on_each_member's_sign": {"agree": 2, "disagree": 0}, "on_each_pair's_order": {"agree": 1, "disagree": 0}}, "HSE06-D3(BJ) against r²SCAN+rVV10": {"on_each_member's_sign": {"agree": 2, "disagree": 0}, "on_each_pair's_order": {"agree": 1, "disagree": 0}, "mean_difference": 0.015, "mean_absolute_difference_as_percent_of_the_mean_size": 2.6, "mean_absolute_difference_in_changes_between_members_as_percent_of_their_mean_size": 6.3}, "rev-vdW-DF2 against r²SCAN+rVV10": {"on_each_member's_sign": {"agree": 2, "disagree": 0}, "on_each_pair's_order": {"agree": 1, "disagree": 0}, "mean_difference": -0.015, "mean_absolute_difference_as_percent_of_the_mean_size": 2.6, "mean_absolute_difference_in_changes_between_members_as_percent_of_their_mean_size": 6.3}, "RPBE against r²SCAN+rVV10": {"on_each_member's_sign": {"agree": 2, "disagree": 0}, "on_each_pair's_order": {"agree": 1, "disagree": 0}, "mean_difference": 0.185, "mean_absolute_difference_as_percent_of_the_mean_size": 31.9, "mean_absolute_difference_in_changes_between_members_as_percent_of_their_mean_size": 18.7}, "ωB97M-V on a cluster against r²SCAN+rVV10": {"on_each_member's_sign": {"agree": 2, "disagree": 0}, "on_each_pair's_order": {"agree": 1, "disagree": 0}, "mean_difference": -0.015, "mean_absolute_difference_as_percent_of_the_mean_size": 2.6, "mean_absolute_difference_in_changes_between_members_as_percent_of_their_mean_size": 6.3}}}, {"quantity": "the largest rise on the whole way from the reactants to the products, any desorption included, in eV", "methods_and_checks": ["Plane-wave PAW DFT on slabs in VASP 6.6.1, with no zero-point terms. A learned potential proposed the structures, r²SCAN+rVV10 converged them, and any other method is a single point on those. This sort of step missed our check against measurements. Against 4 measured apparent activation energies, of silanes with silica's OH and of water with Al–CH₃, with zero-point terms added, r²SCAN+rVV10 was off by 0.27 eV on average (31% of their mean size), and too low in 2. On the same structures the error was 0.26 eV (30%) in HSE06-D3(BJ), 0.28 eV (33%) in rev-vdW-DF2, 0.48 eV (56%) in RPBE. Of 5 differences over 0.3 eV between those cases, r²SCAN+rVV10 had the right sign in 3, and was off by 0.45 eV (55%) on average. One reference was measured in supercritical CO₂, and one is our slope through two measured rates. No barrier of a metal precursor, or on a nitride, was checked. As a rough test of energies, one molecule's ligand exchanges in r²SCAN+rVV10 released this share of a whole cycle's measured heat, which includes the film's condensation: 72% for Al₂O₃. These checks, and any counts of repeated searches, are from calculations in our DFT code, another code. On our DFT code's structures for 81 cases, VASP's barriers and energies differed from that code's by a mean 0.016 eV in r²SCAN+rVV10 (1.4% of their mean size), by 0.009 eV or less in HSE06-D3(BJ) and RPBE (under 1%), and by 0.031 eV in rev-vdW-DF2 (3%). In the 38 quickest of 64 cases that were repeated whole, r²SCAN+rVV10's values differed by a median 0.013 eV (1%). But three of those searches ended with another path or site, and had values up to fourfold, or 1.5 eV, apart. RPBE has no dispersion term, so can put a state that dispersion binds, as it does a large adsorbed molecule, far too high. The methods' agreement is therefore also counted without it. A value “on a cluster” is a hybrid's on the slab, corrected to the named method on a cluster that is cut from it, and so isn't independent of that hybrid's."], "members": [{"member": "Ge", "r²SCAN+rVV10": 1.44, "HSE06-D3(BJ)": 1.42, "rev-vdW-DF2": 1.36, "RPBE": 0.8, "ωB97M-V on a cluster": 1.48}, {"member": "Si", "r²SCAN+rVV10": 1.27, "HSE06-D3(BJ)": 1.31, "rev-vdW-DF2": 1.17, "RPBE": 0.91, "ωB97M-V on a cluster": 1.39}], "agreement": {"margin": 0.03, "all methods but RPBE and ωB97M-V on a cluster": {"on_each_member's_sign": {"agree": 2, "disagree": 0}, "on_each_pair's_order": {"agree": 1, "disagree": 0}}, "all methods": {"on_each_member's_sign": {"agree": 2, "disagree": 0}, "on_each_pair's_order": {"agree": 0, "disagree": 1}}, "HSE06-D3(BJ) against r²SCAN+rVV10": {"on_each_member's_sign": {"agree": 2, "disagree": 0}, "on_each_pair's_order": {"agree": 1, "disagree": 0}, "mean_difference": 0.01, "mean_absolute_difference_as_percent_of_the_mean_size": 2.2, "mean_absolute_difference_in_changes_between_members_as_percent_of_their_mean_size": 35.3}, "rev-vdW-DF2 against r²SCAN+rVV10": {"on_each_member's_sign": {"agree": 2, "disagree": 0}, "on_each_pair's_order": {"agree": 1, "disagree": 0}, "mean_difference": -0.09, "mean_absolute_difference_as_percent_of_the_mean_size": 6.6, "mean_absolute_difference_in_changes_between_members_as_percent_of_their_mean_size": 11.8}, "RPBE against r²SCAN+rVV10": {"on_each_member's_sign": {"agree": 2, "disagree": 0}, "on_each_pair's_order": {"agree": 0, "disagree": 1}, "mean_difference": -0.5, "mean_absolute_difference_as_percent_of_the_mean_size": 36.9, "mean_absolute_difference_in_changes_between_members_as_percent_of_their_mean_size": 164.7}, "ωB97M-V on a cluster against r²SCAN+rVV10": {"on_each_member's_sign": {"agree": 2, "disagree": 0}, "on_each_pair's_order": {"agree": 1, "disagree": 0}, "mean_difference": 0.08, "mean_absolute_difference_as_percent_of_the_mean_size": 5.9, "mean_absolute_difference_in_changes_between_members_as_percent_of_their_mean_size": 47.1}}}, {"quantity": "the saddle's energy from the gas, in eV", "methods_and_checks": ["Plane-wave PAW DFT on slabs in VASP 6.6.1, with no zero-point terms. A learned potential proposed the structures, r²SCAN+rVV10 converged them, and any other method is a single point on those. This sort of step missed our check against measurements. Against 4 measured apparent activation energies, of silanes with silica's OH and of water with Al–CH₃, with zero-point terms added, r²SCAN+rVV10 was off by 0.27 eV on average (31% of their mean size), and too low in 2. On the same structures the error was 0.26 eV (30%) in HSE06-D3(BJ), 0.28 eV (33%) in rev-vdW-DF2, 0.48 eV (56%) in RPBE. Of 5 differences over 0.3 eV between those cases, r²SCAN+rVV10 had the right sign in 3, and was off by 0.45 eV (55%) on average. One reference was measured in supercritical CO₂, and one is our slope through two measured rates. No barrier of a metal precursor, or on a nitride, was checked. As a rough test of energies, one molecule's ligand exchanges in r²SCAN+rVV10 released this share of a whole cycle's measured heat, which includes the film's condensation: 72% for Al₂O₃. These checks, and any counts of repeated searches, are from calculations in our DFT code, another code. On our DFT code's structures for 81 cases, VASP's barriers and energies differed from that code's by a mean 0.016 eV in r²SCAN+rVV10 (1.4% of their mean size), by 0.009 eV or less in HSE06-D3(BJ) and RPBE (under 1%), and by 0.031 eV in rev-vdW-DF2 (3%). In the 38 quickest of 64 cases that were repeated whole, r²SCAN+rVV10's values differed by a median 0.013 eV (1%). But three of those searches ended with another path or site, and had values up to fourfold, or 1.5 eV, apart. RPBE has no dispersion term, so can put a state that dispersion binds, as it does a large adsorbed molecule, far too high. The methods' agreement is therefore also counted without it. A value “on a cluster” is a hybrid's on the slab, corrected to the named method on a cluster that is cut from it, and so isn't independent of that hybrid's."], "members": [{"member": "Ge", "r²SCAN+rVV10": -0.9, "HSE06-D3(BJ)": -0.96, "rev-vdW-DF2": -0.82, "RPBE": 0.8, "ωB97M-V on a cluster": -0.88}, {"member": "Si", "r²SCAN+rVV10": -0.71, "HSE06-D3(BJ)": -0.8, "rev-vdW-DF2": -0.68, "RPBE": 0.91, "ωB97M-V on a cluster": -0.74}], "agreement": {"margin": 0.03, "all methods but RPBE and ωB97M-V on a cluster": {"on_each_member's_sign": {"agree": 2, "disagree": 0}, "on_each_pair's_order": {"agree": 1, "disagree": 0}}, "all methods": {"on_each_member's_sign": {"agree": 0, "disagree": 2}, "on_each_pair's_order": {"agree": 1, "disagree": 0}}, "HSE06-D3(BJ) against r²SCAN+rVV10": {"on_each_member's_sign": {"agree": 2, "disagree": 0}, "on_each_pair's_order": {"agree": 1, "disagree": 0}, "mean_difference": -0.075, "mean_absolute_difference_as_percent_of_the_mean_size": 9.3, "mean_absolute_difference_in_changes_between_members_as_percent_of_their_mean_size": 15.8}, "rev-vdW-DF2 against r²SCAN+rVV10": {"on_each_member's_sign": {"agree": 2, "disagree": 0}, "on_each_pair's_order": {"agree": 1, "disagree": 0}, "mean_difference": 0.055, "mean_absolute_difference_as_percent_of_the_mean_size": 6.8, "mean_absolute_difference_in_changes_between_members_as_percent_of_their_mean_size": 26.3}, "RPBE against r²SCAN+rVV10": {"on_each_member's_sign": {"agree": 0, "disagree": 2}, "on_each_pair's_order": {"agree": 1, "disagree": 0}, "mean_difference": 1.66, "mean_absolute_difference_as_percent_of_the_mean_size": 206.2, "mean_absolute_difference_in_changes_between_members_as_percent_of_their_mean_size": 42.1}, "ωB97M-V on a cluster against r²SCAN+rVV10": {"on_each_member's_sign": {"agree": 2, "disagree": 0}, "on_each_pair's_order": {"agree": 1, "disagree": 0}, "mean_difference": -0.005, "mean_absolute_difference_as_percent_of_the_mean_size": 3.1, "mean_absolute_difference_in_changes_between_members_as_percent_of_their_mean_size": 26.3}}}, {"quantity": "the adsorption energy, in eV", "methods_and_checks": ["Plane-wave PAW DFT on slabs in VASP 6.6.1, with no zero-point terms. A learned potential proposed the structures, r²SCAN+rVV10 converged them, and any other method is a single point on those. This sort of step missed our check against measurements. Against 4 measured apparent activation energies, of silanes with silica's OH and of water with Al–CH₃, with zero-point terms added, r²SCAN+rVV10 was off by 0.27 eV on average (31% of their mean size), and too low in 2. On the same structures the error was 0.26 eV (30%) in HSE06-D3(BJ), 0.28 eV (33%) in rev-vdW-DF2, 0.48 eV (56%) in RPBE. Of 5 differences over 0.3 eV between those cases, r²SCAN+rVV10 had the right sign in 3, and was off by 0.45 eV (55%) on average. One reference was measured in supercritical CO₂, and one is our slope through two measured rates. No barrier of a metal precursor, or on a nitride, was checked. As a rough test of energies, one molecule's ligand exchanges in r²SCAN+rVV10 released this share of a whole cycle's measured heat, which includes the film's condensation: 72% for Al₂O₃. These checks, and any counts of repeated searches, are from calculations in our DFT code, another code. On our DFT code's structures for 81 cases, VASP's barriers and energies differed from that code's by a mean 0.016 eV in r²SCAN+rVV10 (1.4% of their mean size), by 0.009 eV or less in HSE06-D3(BJ) and RPBE (under 1%), and by 0.031 eV in rev-vdW-DF2 (3%). In the 38 quickest of 64 cases that were repeated whole, r²SCAN+rVV10's values differed by a median 0.013 eV (1%). But three of those searches ended with another path or site, and had values up to fourfold, or 1.5 eV, apart. RPBE has no dispersion term, so can put a state that dispersion binds, as it does a large adsorbed molecule, far too high. The methods' agreement is therefore also counted without it. A value “on a cluster” is a hybrid's on the slab, corrected to the named method on a cluster that is cut from it, and so isn't independent of that hybrid's."], "members": [{"member": "Ge", "r²SCAN+rVV10": -1.4, "HSE06-D3(BJ)": -1.48, "rev-vdW-DF2": -1.31, "RPBE": 0.13, "ωB97M-V on a cluster": -1.37}, {"member": "Si", "r²SCAN+rVV10": -1.38, "HSE06-D3(BJ)": -1.47, "rev-vdW-DF2": -1.31, "RPBE": 0.04, "ωB97M-V on a cluster": -1.37}], "agreement": {"margin": 0.03, "all methods but RPBE and ωB97M-V on a cluster": {"on_each_member's_sign": {"agree": 2, "disagree": 0}, "on_each_pair's_order": {"agree": 0, "disagree": 0, "too_close_to_tell": 1}}, "all methods": {"on_each_member's_sign": {"agree": 0, "disagree": 2}, "on_each_pair's_order": {"agree": 0, "disagree": 0, "too_close_to_tell": 1}}, "HSE06-D3(BJ) against r²SCAN+rVV10": {"on_each_member's_sign": {"agree": 2, "disagree": 0}, "on_each_pair's_order": {"agree": 0, "disagree": 0, "too_close_to_tell": 1}, "mean_difference": -0.085, "mean_absolute_difference_as_percent_of_the_mean_size": 6.1, "mean_absolute_difference_in_changes_between_members_as_percent_of_their_mean_size": null}, "rev-vdW-DF2 against r²SCAN+rVV10": {"on_each_member's_sign": {"agree": 2, "disagree": 0}, "on_each_pair's_order": {"agree": 0, "disagree": 0, "too_close_to_tell": 1}, "mean_difference": 0.08, "mean_absolute_difference_as_percent_of_the_mean_size": 5.8, "mean_absolute_difference_in_changes_between_members_as_percent_of_their_mean_size": null}, "RPBE against r²SCAN+rVV10": {"on_each_member's_sign": {"agree": 0, "disagree": 2}, "on_each_pair's_order": {"agree": 0, "disagree": 0, "too_close_to_tell": 1}, "mean_difference": 1.47, "mean_absolute_difference_as_percent_of_the_mean_size": 106.1, "mean_absolute_difference_in_changes_between_members_as_percent_of_their_mean_size": null}, "ωB97M-V on a cluster against r²SCAN+rVV10": {"on_each_member's_sign": {"agree": 2, "disagree": 0}, "on_each_pair's_order": {"agree": 0, "disagree": 0, "too_close_to_tell": 1}, "mean_difference": 0.02, "mean_absolute_difference_as_percent_of_the_mean_size": 1.4, "mean_absolute_difference_in_changes_between_members_as_percent_of_their_mean_size": null}}}, {"quantity": "the reaction energy, in eV", "methods_and_checks": ["Plane-wave PAW DFT on slabs in VASP 6.6.1, with no zero-point terms. A learned potential proposed the structures, r²SCAN+rVV10 converged them, and any other method is a single point on those. This sort of step missed our check against measurements. Against 4 measured apparent activation energies, of silanes with silica's OH and of water with Al–CH₃, with zero-point terms added, r²SCAN+rVV10 was off by 0.27 eV on average (31% of their mean size), and too low in 2. On the same structures the error was 0.26 eV (30%) in HSE06-D3(BJ), 0.28 eV (33%) in rev-vdW-DF2, 0.48 eV (56%) in RPBE. Of 5 differences over 0.3 eV between those cases, r²SCAN+rVV10 had the right sign in 3, and was off by 0.45 eV (55%) on average. One reference was measured in supercritical CO₂, and one is our slope through two measured rates. No barrier of a metal precursor, or on a nitride, was checked. As a rough test of energies, one molecule's ligand exchanges in r²SCAN+rVV10 released this share of a whole cycle's measured heat, which includes the film's condensation: 72% for Al₂O₃. These checks, and any counts of repeated searches, are from calculations in our DFT code, another code. On our DFT code's structures for 81 cases, VASP's barriers and energies differed from that code's by a mean 0.016 eV in r²SCAN+rVV10 (1.4% of their mean size), by 0.009 eV or less in HSE06-D3(BJ) and RPBE (under 1%), and by 0.031 eV in rev-vdW-DF2 (3%). In the 38 quickest of 64 cases that were repeated whole, r²SCAN+rVV10's values differed by a median 0.013 eV (1%). But three of those searches ended with another path or site, and had values up to fourfold, or 1.5 eV, apart. RPBE has no dispersion term, so can put a state that dispersion binds, as it does a large adsorbed molecule, far too high. The methods' agreement is therefore also counted without it. A value “on a cluster” is a hybrid's on the slab, corrected to the named method on a cluster that is cut from it, and so isn't independent of that hybrid's."], "members": [{"member": "Ge", "r²SCAN+rVV10": -0.53, "HSE06-D3(BJ)": -0.6, "rev-vdW-DF2": -0.47, "RPBE": 0.11}, {"member": "Si", "r²SCAN+rVV10": -1.06, "HSE06-D3(BJ)": -1.12, "rev-vdW-DF2": -0.98, "RPBE": -0.4}], "agreement": {"margin": 0.03, "all methods but RPBE": {"on_each_member's_sign": {"agree": 2, "disagree": 0}, "on_each_pair's_order": {"agree": 1, "disagree": 0}}, "all methods": {"on_each_member's_sign": {"agree": 1, "disagree": 1}, "on_each_pair's_order": {"agree": 1, "disagree": 0}}, "HSE06-D3(BJ) against r²SCAN+rVV10": {"on_each_member's_sign": {"agree": 2, "disagree": 0}, "on_each_pair's_order": {"agree": 1, "disagree": 0}, "mean_difference": -0.065, "mean_absolute_difference_as_percent_of_the_mean_size": 8.2, "mean_absolute_difference_in_changes_between_members_as_percent_of_their_mean_size": 1.9}, "rev-vdW-DF2 against r²SCAN+rVV10": {"on_each_member's_sign": {"agree": 2, "disagree": 0}, "on_each_pair's_order": {"agree": 1, "disagree": 0}, "mean_difference": 0.07, "mean_absolute_difference_as_percent_of_the_mean_size": 8.8, "mean_absolute_difference_in_changes_between_members_as_percent_of_their_mean_size": 3.8}, "RPBE against r²SCAN+rVV10": {"on_each_member's_sign": {"agree": 1, "disagree": 1}, "on_each_pair's_order": {"agree": 1, "disagree": 0}, "mean_difference": 0.65, "mean_absolute_difference_as_percent_of_the_mean_size": 81.8, "mean_absolute_difference_in_changes_between_members_as_percent_of_their_mean_size": 3.8}}}]}